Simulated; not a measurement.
{"material": "amorphous Ba₀.₈Ga₀.₂O₀.₉₄N₀.₁ on GaN", "family": "amorphous insulators on GaN and silicon carbide", "design": {"channel": "GaN", "host": "Ba", "guest": "Ga", "share": 0.2, "nitrogen": 0.1}, "what": "one periodic stack of amorphous Ba₀.₈Ga₀.₂O₀.₉₄N₀.₁ and GaN(0001), with two interfaces", "formula": "Ba40Ga130H18N126O55", "method": "Quenched from the melt with the learned potential PET-MAD, and partly relaxed in r²SCAN with the channel's inner planes held. The barriers use this stack's line-up, HSE06 edges for the channel, and dielectric-dependent PBE0 edges for the vibrating glass. The channel is two mirrored halves, whose backs are capped with hydrogen and face each other across a gap.", "check_against_measurements": {"summary": "Barriers for holes were compared with 18 photoemission values from three groups, mostly of simple oxides on GaN. A change of insulator within one group's values was 0.63 eV off, against 1.03 eV for predicting no change, but among the metal oxides alone it was hardly better than predicting no change. Barriers for electrons failed the same check (1.6 eV off, no better than no change), and oxynitrides, the interface's own dipole and the other properties are unchecked.", "properties": {"barrier for holes": {"bar": "missed, with an error in a change of 0.63 eV, where 0.5 was allowed and predicting no change gives 1.03", "least_change_taken_as_resolved": "0.65 eV"}}, "failed": {"barrier for electrons": "an error in a change of 1.63 eV, against a bar of 0.50 and 1.60 for predicting no change"}}, "known_limit": "Against 12 measured cases on GaN and SiC, ten of this method's conduction edges were within about 0.8 eV, as often high as low. MgO's was about 3 eV too low, and that of an oxide of Al and Ti 1.5 eV too high. So a change in the barrier for electrons between insulators was no better than predicting none.", "caveats": ["By our own rule, a cell is partly crystallised if its cations' strongest Bragg peak is over half a perfect crystal's. Glassy ones have 0.15 to 0.4 of it, and some lie between.", "The hybrid's gaps of these glasses can miss those of real films by about 2 eV either way. Silica's is 9.9 eV against a measured 8.9 (Afanas'ev and Stesmans, 2000), and MgO's barriers on GaN are 2.3 eV for holes and 0.1 for electrons, against a measured 1.2 and 2.8 (Supardan and colleagues, 2019)."], "quench_ps": 13.8, "partly_crystallised": false, "strongest_bragg_peak_of_the_cations": 0.327, "barriers_ev": {"electrons": 0.155, "holes": -0.363}, "r2scan_gap_at_one_k_point_ev": 0.822, "largest_force_left_ev_angstrom": 0.164, "structure_from_learned_potential": {"lattice_angstrom": [[9.567, 5.524, 0.0], [-9.567, 5.524, 0.0], [0.0, 0.0, 54.001]], "sites_fractional": [["Ga", 0.023, 0.4914, 0.5205], ["Ga", 0.1549, 0.821, 0.5212], ["Ga", 0.0026, 0.007, 0.522], ["Ga", 0.1714, 0.3514, 0.5181], ["Ga", 0.3134, 0.6467, 0.5175], ["Ga", 0.3343, 0.181, 0.5204], ["Ga", 0.5082, 0.5039, 0.512], ["Ga", 0.6633, 0.838, 0.5215], ["Ga", 0.4868, 0.9948, 0.5225], ["Ga", 0.6765, 0.3331, 0.5138], ["Ga", 0.8316, 0.6617, 0.5231], ["Ga", 0.8409, 0.1813, 0.5195], ["N", 0.1628, 0.6683, 0.5053], ["N", 0.3241, 0.0029, 0.5098], ["N", 0.1665, 0.1761, 0.5083], ["N", 0.344, 0.5004, 0.5044], ["N", 0.4885, 0.8266, 0.5096], ["N", 0.5097, 0.3366, 0.5067], ["N", 0.673, 0.6738, 0.5082], ["N", 0.8322, 0.005, 0.5095], ["N", 0.6594, 0.158, 0.508], ["N", 0.8458, 0.5009, 0.5096], ["N", 0.9927, 0.8329, 0.5095], ["N", 0.0022, 0.3297, 0.504], ["Ga", 0.1657, 0.6674, 0.4705], ["Ga", 0.3314, 0.9993, 0.4729], ["Ga", 0.1655, 0.1674, 0.4721], ["Ga", 0.3326, 0.4998, 0.4692], ["Ga", 0.4984, 0.8325, 0.4726], ["Ga", 0.4994, 0.3314, 0.4699], ["Ga", 0.6706, 0.6708, 0.4713], ["Ga", 0.8343, 0.0013, 0.4727], ["Ga", 0.6656, 0.1629, 0.4712], ["Ga", 0.8382, 0.5032, 0.472], ["Ga", 0.9997, 0.8339, 0.4729], ["Ga", 0.9999, 0.3332, 0.4697], ["N", 0.0, 0.5, 0.4596], ["N", 0.1667, 0.8333, 0.4596], ["N", 0.0, 0.0, 0.4596], ["N", 0.1667, 0.3333, 0.4596], ["N", 0.3333, 0.6667, 0.4596], ["N", 0.3333, 0.1667, 0.4596], ["N", 0.5, 0.5, 0.4596], ["N", 0.6667, 0.8333, 0.4596], ["N", 0.5, 0.0, 0.4596], ["N", 0.6667, 0.3333, 0.4596], ["N", 0.8333, 0.6667, 0.4596], ["N", 0.8333, 0.1667, 0.4596], ["Ga", 0.0, 0.5, 0.4234], ["Ga", 0.1667, 0.8333, 0.4234], ["Ga", 0.0, 0.0, 0.4234], ["Ga", 0.1667, 0.3333, 0.4234], ["Ga", 0.3333, 0.6667, 0.4234], ["Ga", 0.3333, 0.1667, 0.4234], ["Ga", 0.5, 0.5, 0.4234], ["Ga", 0.6667, 0.8333, 0.4234], ["Ga", 0.5, 0.0, 0.4234], ["Ga", 0.6667, 0.3333, 0.4234], ["Ga", 0.8333, 0.6667, 0.4234], ["Ga", 0.8333, 0.1667, 0.4234], ["N", 0.1667, 0.6667, 0.4115], ["N", 0.3333, 1.0, 0.4115], ["N", 0.1667, 0.1667, 0.4115], ["N", 0.3333, 0.5, 0.4115], ["N", 0.5, 0.8333, 0.4115], ["N", 0.5, 0.3333, 0.4115], ["N", 0.6667, 0.6667, 0.4115], ["N", 0.8333, 1.0, 0.4115], ["N", 0.6667, 0.1667, 0.4115], ["N", 0.8333, 0.5, 0.4115], ["N", 0.0, 0.8333, 0.4115], ["N", 1.0, 0.3333, 0.4115], ["Ga", 0.1667, 0.6667, 0.3753], ["Ga", 0.3333, 1.0, 0.3753], ["Ga", 0.1667, 0.1667, 0.3753], ["Ga", 0.3333, 0.5, 0.3753], ["Ga", 0.5, 0.8333, 0.3753], ["Ga", 0.5, 0.3333, 0.3753], ["Ga", 0.6667, 0.6667, 0.3753], ["Ga", 0.8333, 1.0, 0.3753], ["Ga", 0.6667, 0.1667, 0.3753], ["Ga", 0.8333, 0.5, 0.3753], ["Ga", 0.0, 0.8333, 0.3753], ["Ga", 1.0, 0.3333, 0.3753], ["N", 0.0, 0.5, 0.3634], ["N", 0.1667, 0.8333, 0.3634], ["N", 0.0, 0.0, 0.3634], ["N", 0.1667, 0.3333, 0.3634], ["N", 0.3333, 0.6667, 0.3634], ["N", 0.3333, 0.1667, 0.3634], ["N", 0.5, 0.5, 0.3634], ["N", 0.6667, 0.8333, 0.3634], ["N", 0.5, 0.0, 0.3634], ["N", 0.6667, 0.3333, 0.3634], ["N", 0.8333, 0.6667, 0.3634], ["N", 0.8333, 0.1667, 0.3634], ["Ga", 0.0, 0.5, 0.3272], ["Ga", 0.1667, 0.8333, 0.3272], ["Ga", 0.0, 0.0, 0.3272], ["Ga", 0.1667, 0.3333, 0.3272], ["Ga", 0.3333, 0.6667, 0.3272], ["Ga", 0.3333, 0.1667, 0.3272], ["Ga", 0.5, 0.5, 0.3272], ["Ga", 0.6667, 0.8333, 0.3272], ["Ga", 0.5, 0.0, 0.3272], ["Ga", 0.6667, 0.3333, 0.3272], ["Ga", 0.8333, 0.6667, 0.3272], ["Ga", 0.8333, 0.1667, 0.3272], ["N", 0.1667, 0.6667, 0.3153], ["N", 0.3333, 1.0, 0.3153], ["N", 0.1667, 0.1667, 0.3153], ["N", 0.3333, 0.5, 0.3153], ["N", 0.5, 0.8333, 0.3153], ["N", 0.5, 0.3333, 0.3153], ["N", 0.6667, 0.6667, 0.3153], ["N", 0.8333, 1.0, 0.3153], ["N", 0.6667, 0.1667, 0.3153], ["N", 0.8333, 0.5, 0.3153], ["N", 0.0, 0.8333, 0.3153], ["N", 1.0, 0.3333, 0.3153], ["H", 0.3333, 1.0, 0.2965], ["H", 0.1667, 0.1667, 0.2965], ["H", 0.3333, 0.5, 0.2965], ["H", 0.5, 0.8333, 0.2965], ["H", 0.6667, 0.6667, 0.2965], ["H", 0.6667, 0.1667, 0.2965], ["H", 0.8333, 0.5, 0.2965], ["H", 0.0, 0.8333, 0.2965], ["H", 1.0, 0.3333, 0.2965], ["Ga", 0.9948, 0.5041, 0.9985], ["Ga", 0.1643, 0.851, 0.9998], ["Ga", 0.023, 0.9999, 0.001], ["Ga", 0.1654, 0.329, 0.9972], ["Ga", 0.3303, 0.665, 0.9992], ["Ga", 0.3128, 0.1444, 0.0027], ["Ga", 0.4974, 0.4969, 0.9968], ["Ga", 0.6675, 0.8347, 0.9982], ["Ga", 0.4961, 0.9944, 0.9999], ["Ga", 0.66, 0.3259, 0.9973], ["Ga", 0.8338, 0.6708, 0.9987], ["Ga", 0.8396, 0.167, 0.0071], ["N", 0.1637, 0.6735, 0.0097], ["N", 0.3386, 0.9961, 0.0143], ["N", 0.1657, 0.1739, 0.0143], ["N", 0.3307, 0.4978, 0.0105], ["N", 0.5004, 0.8306, 0.0116], ["N", 0.4908, 0.3228, 0.0099], ["N", 0.6632, 0.6657, 0.0103], ["N", 0.8432, 0.9988, 0.0102], ["N", 0.6676, 0.1625, 0.0111], ["N", 0.8248, 0.4959, 0.0103], ["N", 0.9934, 0.8263, 0.0145], ["N", 0.0023, 0.3399, 0.0116], ["Ga", 0.1667, 0.6686, 0.047], ["Ga", 0.3338, 0.999, 0.0493], ["Ga", 0.1665, 0.1684, 0.0492], ["Ga", 0.3336, 0.4995, 0.0469], ["Ga", 0.4998, 0.8325, 0.0476], ["Ga", 0.4989, 0.3327, 0.0469], ["Ga", 0.6661, 0.666, 0.0469], ["Ga", 0.8344, 0.9967, 0.0482], ["Ga", 0.6644, 0.1665, 0.0483], ["Ga", 0.8322, 0.4999, 0.047], ["Ga", 0.9991, 0.8316, 0.0492], ["Ga", 0.0037, 0.3371, 0.0484], ["N", 0.0, 0.5, 0.0599], ["N", 0.1667, 0.8333, 0.0599], ["N", 0.0, 0.0, 0.0599], ["N", 0.1667, 0.3333, 0.0599], ["N", 0.3333, 0.6667, 0.0599], ["N", 0.3333, 0.1667, 0.0599], ["N", 0.5, 0.5, 0.0599], ["N", 0.6667, 0.8333, 0.0599], ["N", 0.5, 0.0, 0.0599], ["N", 0.6667, 0.3333, 0.0599], ["N", 0.8333, 0.6667, 0.0599], ["N", 0.8333, 0.1667, 0.0599], ["Ga", 0.0, 0.5, 0.0962], ["Ga", 0.1667, 0.8333, 0.0962], ["Ga", 0.0, 0.0, 0.0962], ["Ga", 0.1667, 0.3333, 0.0962], ["Ga", 0.3333, 0.6667, 0.0962], ["Ga", 0.3333, 0.1667, 0.0962], ["Ga", 0.5, 0.5, 0.0962], ["Ga", 0.6667, 0.8333, 0.0962], ["Ga", 0.5, 0.0, 0.0962], ["Ga", 0.6667, 0.3333, 0.0962], ["Ga", 0.8333, 0.6667, 0.0962], ["Ga", 0.8333, 0.1667, 0.0962], ["N", 0.1667, 0.6667, 0.108], ["N", 0.3333, 1.0, 0.108], ["N", 0.1667, 0.1667, 0.108], ["N", 0.3333, 0.5, 0.108], ["N", 0.5, 0.8333, 0.108], ["N", 0.5, 0.3333, 0.108], ["N", 0.6667, 0.6667, 0.108], ["N", 0.8333, 1.0, 0.108], ["N", 0.6667, 0.1667, 0.108], ["N", 0.8333, 0.5, 0.108], ["N", 0.0, 0.8333, 0.108], ["N", 1.0, 0.3333, 0.108], ["Ga", 0.1667, 0.6667, 0.1443], ["Ga", 0.3333, 1.0, 0.1443], ["Ga", 0.1667, 0.1667, 0.1443], ["Ga", 0.3333, 0.5, 0.1443], ["Ga", 0.5, 0.8333, 0.1443], ["Ga", 0.5, 0.3333, 0.1443], ["Ga", 0.6667, 0.6667, 0.1443], ["Ga", 0.8333, 1.0, 0.1443], ["Ga", 0.6667, 0.1667, 0.1443], ["Ga", 0.8333, 0.5, 0.1443], ["Ga", 0.0, 0.8333, 0.1443], ["Ga", 1.0, 0.3333, 0.1443], ["N", 0.0, 0.5, 0.1561], ["N", 0.1667, 0.8333, 0.1561], ["N", 0.0, 0.0, 0.1561], ["N", 0.1667, 0.3333, 0.1561], ["N", 0.3333, 0.6667, 0.1561], ["N", 0.3333, 0.1667, 0.1561], ["N", 0.5, 0.5, 0.1561], ["N", 0.6667, 0.8333, 0.1561], ["N", 0.5, 0.0, 0.1561], ["N", 0.6667, 0.3333, 0.1561], ["N", 0.8333, 0.6667, 0.1561], ["N", 0.8333, 0.1667, 0.1561], ["Ga", 0.0, 0.5, 0.1924], ["Ga", 0.1667, 0.8333, 0.1924], ["Ga", 0.0, 0.0, 0.1924], ["Ga", 0.1667, 0.3333, 0.1924], ["Ga", 0.3333, 0.6667, 0.1924], ["Ga", 0.3333, 0.1667, 0.1924], ["Ga", 0.5, 0.5, 0.1924], ["Ga", 0.6667, 0.8333, 0.1924], ["Ga", 0.5, 0.0, 0.1924], ["Ga", 0.6667, 0.3333, 0.1924], ["Ga", 0.8333, 0.6667, 0.1924], ["Ga", 0.8333, 0.1667, 0.1924], ["N", 0.1667, 0.6667, 0.2042], ["N", 0.3333, 1.0, 0.2042], ["N", 0.1667, 0.1667, 0.2042], ["N", 0.3333, 0.5, 0.2042], ["N", 0.5, 0.8333, 0.2042], ["N", 0.5, 0.3333, 0.2042], ["N", 0.6667, 0.6667, 0.2042], ["N", 0.8333, 1.0, 0.2042], ["N", 0.6667, 0.1667, 0.2042], ["N", 0.8333, 0.5, 0.2042], ["N", 0.0, 0.8333, 0.2042], ["N", 1.0, 0.3333, 0.2042], ["H", 0.3333, 1.0, 0.2231], ["H", 0.1667, 0.1667, 0.2231], ["H", 0.3333, 0.5, 0.2231], ["H", 0.5, 0.8333, 0.2231], ["H", 0.6667, 0.6667, 0.2231], ["H", 0.6667, 0.1667, 0.2231], ["H", 0.8333, 0.5, 0.2231], ["H", 0.0, 0.8333, 0.2231], ["H", 1.0, 0.3333, 0.2231], ["O", 0.7822, 0.6117, 0.5558], ["Ba", 0.864, 0.1801, 0.7598], ["O", 0.8724, 0.2821, 0.5487], ["Ba", 0.5114, 0.1535, 0.6271], ["O", 0.4637, 0.5821, 0.5972], ["Ba", 0.714, 0.0979, 0.5785], ["O", 0.7699, 0.7383, 0.7332], ["Ga", 0.6341, 0.6144, 0.7095], ["O", 0.4719, 0.3722, 0.9089], ["O", 0.004, 0.8148, 0.9071], ["O", 0.0138, 0.602, 0.6234], ["O", 0.3052, 0.1966, 0.6075], ["Ba", 0.8132, 0.3929, 0.8067], ["O", 0.2892, 0.9806, 0.6602], ["O", 0.4728, 0.9954, 0.5563], ["O", 0.0523, 0.3219, 0.7229], ["Ba", 0.9626, 0.332, 0.8881], ["Ba", 0.5468, 0.6401, 0.6404], ["O", 0.3112, 0.3979, 0.8242], ["O", 0.7099, 0.037, 0.7217], ["O", 0.3911, 0.2944, 0.6766], ["Ba", 0.9051, 0.3353, 0.6353], ["N", 0.1669, 0.9994, 0.9763], ["O", 0.6043, 0.7308, 0.6888], ["O", 0.3664, 0.2264, 0.7682], ["Ba", 0.5464, 0.7642, 0.7512], ["O", 0.4758, 0.9821, 0.9657], ["O", 0.3217, 0.9204, 0.805], ["Ba", 0.8759, 0.6313, 0.8693], ["O", 0.1768, 0.4314, 0.6481], ["O", 0.0405, 0.8344, 0.6959], ["N", 0.7159, 0.5114, 0.6962], ["O", 0.1259, 0.7674, 0.5539], ["Ba", 0.2117, 0.9868, 0.7517], ["Ba", 0.1678, 0.1949, 0.6438], ["Ba", 0.4062, 0.7275, 0.5728], ["N", 0.1411, 0.2965, 0.9624], ["O", 0.1383, 0.4987, 0.9201], ["Ba", 0.2572, 0.0088, 0.5735], ["O", 0.8084, 0.8401, 0.6325], ["Ba", 0.5464, 0.286, 0.8755], ["Ba", 0.5424, 0.4133, 0.5855], ["O", 0.6337, 0.42, 0.8319], ["Ga", 0.4924, 0.9502, 0.8127], ["O", 0.1217, 0.084, 0.8246], ["Ga", 0.4884, 0.8322, 0.9518], ["Ba", 0.717, 0.1269, 0.9429], ["O", 0.3801, 0.6146, 0.7818], ["Ba", 0.8968, 0.9672, 0.7046], ["Ba", 0.8225, 0.0063, 0.8198], ["Ba", 0.8333, 0.27, 0.7015], ["Ga", 0.7911, 0.0001, 0.635], ["O", 0.6691, 0.8774, 0.9646], ["Ba", 0.1622, 0.7458, 0.9351], ["Ga", 0.0982, 0.4251, 0.9513], ["O", 0.6315, 0.4605, 0.6402], ["O", 0.6474, 0.2959, 0.9636], ["Ba", 0.2472, 0.373, 0.7631], ["O", 0.6034, 0.9512, 0.6284], ["O", 0.0058, 0.2242, 0.8512], ["O", 0.9855, 0.7586, 0.7691], ["O", 0.9218, 0.1318, 0.6113], ["Ba", 0.9362, 0.6092, 0.7293], ["O", 0.7738, 0.3963, 0.8937], ["O", 0.7881, 0.367, 0.7497], ["O", 0.8508, 0.0751, 0.9035], ["O", 0.7448, 0.8142, 0.7856], ["O", 0.3529, 0.2463, 0.5521], ["Ba", 0.0543, 0.8283, 0.8138], ["O", 0.003, 0.598, 0.8317], ["Ba", 0.5512, 0.3107, 0.7353], ["Ga", 0.2118, 0.8535, 0.6898], ["O", 0.0354, 0.2905, 0.7983], ["Ba", 0.7377, 0.5089, 0.9377], ["Ba", 0.3926, 0.2086, 0.8123], ["O", 0.334, 0.67, 0.9648], ["Ba", 0.9401, 0.5253, 0.5765], ["N", 0.1833, 0.5003, 0.5428], ["Ba", 0.0183, 0.0198, 0.876], ["Ba", 0.5477, 0.9276, 0.6848], ["Ba", 0.6322, 0.8906, 0.881], ["Ba", 0.2611, 0.478, 0.696], ["O", 0.8182, 0.8242, 0.8522], ["O", 0.3477, 0.0273, 0.7102], ["O", 0.0247, 0.0264, 0.5559], ["Ba", 0.9321, 0.928, 0.9426], ["O", 0.8702, 0.712, 0.9658], ["Ga", 0.39, 0.1287, 0.6817], ["N", 0.4834, 0.8352, 0.9174], ["Ga", 0.5951, 0.3945, 0.672], ["Ga", 0.1257, 0.2575, 0.825], ["Ba", 0.2451, 0.6825, 0.6397], ["Ba", 0.5711, 0.614, 0.8179], ["Ba", 0.3971, 0.5454, 0.9262], ["O", 0.653, 0.8401, 0.5551], ["O", 0.4725, 0.5163, 0.7289], ["Ba", 0.147, 0.2696, 0.5776], ["O", 0.5059, 0.4843, 0.9632], ["N", 0.2499, 0.7097, 0.6877], ["Ba", 0.8958, 0.6895, 0.6547], ["O", 0.5165, 0.8307, 0.8321], ["O", 0.6503, 0.1058, 0.8039], ["O", 0.9906, 0.0135, 0.751], ["O", 0.9944, 0.4985, 0.9639], ["Ba", 0.2387, 0.5993, 0.8182], ["Ga", 0.8714, 0.8331, 0.7618], ["Ba", 0.8309, 0.8311, 0.5818], ["O", 0.7198, 0.303, 0.6], ["O", 0.5846, 0.2117, 0.6739], ["O", 0.8466, 0.1, 0.6649], ["Ba", 0.381, 0.2323, 0.9483]]}, "structure_after_r2scan": {"lattice_angstrom": [[9.567, 5.524, 0.0], [-9.567, 5.524, 0.0], [0.0, 0.0, 54.001]], "sites_fractional": [["Ga", 0.0272, 0.4991, 0.5193], ["Ga", 0.1582, 0.8228, 0.5214], ["Ga", 0.0011, 0.9999, 0.5223], ["Ga", 0.1694, 0.3516, 0.5186], ["Ga", 0.3151, 0.6479, 0.5179], ["Ga", 0.3323, 0.1776, 0.5207], ["Ga", 0.5078, 0.5025, 0.5123], ["Ga", 0.6647, 0.8375, 0.5214], ["Ga", 0.4873, 0.9928, 0.5231], ["Ga", 0.6755, 0.3322, 0.5138], ["Ga", 0.833, 0.6612, 0.5232], ["Ga", 0.8433, 0.1714, 0.5207], ["N", 0.1674, 0.6715, 0.5049], ["N", 0.3261, 0.0029, 0.5098], ["N", 0.1644, 0.1747, 0.5088], ["N", 0.3431, 0.4995, 0.5048], ["N", 0.4897, 0.8261, 0.5095], ["N", 0.5083, 0.3347, 0.5068], ["N", 0.673, 0.6719, 0.5083], ["N", 0.8337, 0.9999, 0.5088], ["N", 0.6637, 0.1583, 0.5094], ["N", 0.8461, 0.4996, 0.5095], ["N", 0.9945, 0.8299, 0.5091], ["N", 0.9983, 0.3296, 0.5047], ["Ga", 0.1665, 0.6681, 0.4702], ["Ga", 0.3316, 0.9993, 0.473], ["Ga", 0.1649, 0.1673, 0.4725], ["Ga", 0.3327, 0.4998, 0.4695], ["Ga", 0.4983, 0.8324, 0.4727], ["Ga", 0.4991, 0.3313, 0.4701], ["Ga", 0.6706, 0.6709, 0.4715], ["Ga", 0.8346, 0.0005, 0.4726], ["Ga", 0.6662, 0.1625, 0.4719], ["Ga", 0.8382, 0.5031, 0.4719], ["Ga", 0.9998, 0.8335, 0.4729], ["Ga", 0.9992, 0.3328, 0.4702], ["N", 0.0, 0.5, 0.4596], ["N", 0.1667, 0.8333, 0.4596], ["N", 0.0, 0.0, 0.4596], ["N", 0.1667, 0.3333, 0.4596], ["N", 0.3333, 0.6667, 0.4596], ["N", 0.3333, 0.1667, 0.4596], ["N", 0.5, 0.5, 0.4596], ["N", 0.6667, 0.8333, 0.4596], ["N", 0.5, 0.0, 0.4596], ["N", 0.6667, 0.3333, 0.4596], ["N", 0.8333, 0.6667, 0.4596], ["N", 0.8333, 0.1667, 0.4596], ["Ga", 0.0, 0.5, 0.4234], ["Ga", 0.1667, 0.8333, 0.4234], ["Ga", 0.0, 0.0, 0.4234], ["Ga", 0.1667, 0.3333, 0.4234], ["Ga", 0.3333, 0.6667, 0.4234], ["Ga", 0.3333, 0.1667, 0.4234], ["Ga", 0.5, 0.5, 0.4234], ["Ga", 0.6667, 0.8333, 0.4234], ["Ga", 0.5, 0.0, 0.4234], ["Ga", 0.6667, 0.3333, 0.4234], ["Ga", 0.8333, 0.6667, 0.4234], ["Ga", 0.8333, 0.1667, 0.4234], ["N", 0.1667, 0.6667, 0.4115], ["N", 0.3333, 1.0, 0.4115], ["N", 0.1667, 0.1667, 0.4115], ["N", 0.3333, 0.5, 0.4115], ["N", 0.5, 0.8333, 0.4115], ["N", 0.5, 0.3333, 0.4115], ["N", 0.6667, 0.6667, 0.4115], ["N", 0.8333, 1.0, 0.4115], ["N", 0.6667, 0.1667, 0.4115], ["N", 0.8333, 0.5, 0.4115], ["N", 0.0, 0.8333, 0.4115], ["N", 1.0, 0.3333, 0.4115], ["Ga", 0.1667, 0.6667, 0.3753], ["Ga", 0.3333, 1.0, 0.3753], ["Ga", 0.1667, 0.1667, 0.3753], ["Ga", 0.3333, 0.5, 0.3753], ["Ga", 0.5, 0.8333, 0.3753], ["Ga", 0.5, 0.3333, 0.3753], ["Ga", 0.6667, 0.6667, 0.3753], ["Ga", 0.8333, 1.0, 0.3753], ["Ga", 0.6667, 0.1667, 0.3753], ["Ga", 0.8333, 0.5, 0.3753], ["Ga", 0.0, 0.8333, 0.3753], ["Ga", 1.0, 0.3333, 0.3753], ["N", 0.0, 0.5, 0.3634], ["N", 0.1667, 0.8333, 0.3634], ["N", 0.0, 0.0, 0.3634], ["N", 0.1667, 0.3333, 0.3634], ["N", 0.3333, 0.6667, 0.3634], ["N", 0.3333, 0.1667, 0.3634], ["N", 0.5, 0.5, 0.3634], ["N", 0.6667, 0.8333, 0.3634], ["N", 0.5, 0.0, 0.3634], ["N", 0.6667, 0.3333, 0.3634], ["N", 0.8333, 0.6667, 0.3634], ["N", 0.8333, 0.1667, 0.3634], ["Ga", 0.0, 0.5, 0.3272], ["Ga", 0.1667, 0.8333, 0.3272], ["Ga", 0.0, 0.0, 0.3272], ["Ga", 0.1667, 0.3333, 0.3272], ["Ga", 0.3333, 0.6667, 0.3272], ["Ga", 0.3333, 0.1667, 0.3272], ["Ga", 0.5, 0.5, 0.3272], ["Ga", 0.6667, 0.8333, 0.3272], ["Ga", 0.5, 0.0, 0.3272], ["Ga", 0.6667, 0.3333, 0.3272], ["Ga", 0.8333, 0.6667, 0.3272], ["Ga", 0.8333, 0.1667, 0.3272], ["N", 0.1667, 0.6667, 0.3153], ["N", 0.3333, 1.0, 0.3153], ["N", 0.1667, 0.1667, 0.3153], ["N", 0.3333, 0.5, 0.3153], ["N", 0.5, 0.8333, 0.3153], ["N", 0.5, 0.3333, 0.3153], ["N", 0.6667, 0.6667, 0.3153], ["N", 0.8333, 1.0, 0.3153], ["N", 0.6667, 0.1667, 0.3153], ["N", 0.8333, 0.5, 0.3153], ["N", 0.0, 0.8333, 0.3153], ["N", 1.0, 0.3333, 0.3153], ["H", 0.3333, 1.0, 0.2965], ["H", 0.1667, 0.1667, 0.2965], ["H", 0.3333, 0.5, 0.2965], ["H", 0.5, 0.8333, 0.2965], ["H", 0.6667, 0.6667, 0.2965], ["H", 0.6667, 0.1667, 0.2965], ["H", 0.8333, 0.5, 0.2965], ["H", 0.0, 0.8333, 0.2965], ["H", 1.0, 0.3333, 0.2965], ["Ga", 0.9946, 0.5039, 0.9992], ["Ga", 0.1655, 0.8531, 0.0002], ["Ga", 0.0238, 0.0012, 0.001], ["Ga", 0.1663, 0.3313, 0.9976], ["Ga", 0.3317, 0.6677, 0.9993], ["Ga", 0.3134, 0.1453, 0.0025], ["Ga", 0.498, 0.4991, 0.997], ["Ga", 0.6674, 0.835, 0.9987], ["Ga", 0.4978, 0.9969, 0.9999], ["Ga", 0.6597, 0.3273, 0.9976], ["Ga", 0.8363, 0.6722, 0.9986], ["Ga", 0.8394, 0.1675, 0.0064], ["N", 0.1642, 0.6745, 0.0099], ["N", 0.3399, 0.9978, 0.0145], ["N", 0.1666, 0.1752, 0.0144], ["N", 0.3319, 0.5005, 0.0107], ["N", 0.5011, 0.8325, 0.0119], ["N", 0.4906, 0.3244, 0.01], ["N", 0.665, 0.6666, 0.0104], ["N", 0.8439, 0.9999, 0.0104], ["N", 0.6685, 0.1645, 0.0113], ["N", 0.8251, 0.4969, 0.0106], ["N", 0.9945, 0.8281, 0.0147], ["N", 0.0025, 0.3399, 0.0118], ["Ga", 0.1668, 0.6689, 0.0469], ["Ga", 0.334, 0.9993, 0.0493], ["Ga", 0.1666, 0.1685, 0.0492], ["Ga", 0.3337, 0.4998, 0.0469], ["Ga", 0.4998, 0.8328, 0.0477], ["Ga", 0.4985, 0.3327, 0.0468], ["Ga", 0.6664, 0.6661, 0.0469], ["Ga", 0.8348, 0.9973, 0.048], ["Ga", 0.6647, 0.1667, 0.0482], ["Ga", 0.8319, 0.5001, 0.047], ["Ga", 0.999, 0.8317, 0.0492], ["Ga", 0.0033, 0.3367, 0.0483], ["N", 0.0, 0.5, 0.0599], ["N", 0.1667, 0.8333, 0.0599], ["N", 0.0, 0.0, 0.0599], ["N", 0.1667, 0.3333, 0.0599], ["N", 0.3333, 0.6667, 0.0599], ["N", 0.3333, 0.1667, 0.0599], ["N", 0.5, 0.5, 0.0599], ["N", 0.6667, 0.8333, 0.0599], ["N", 0.5, 0.0, 0.0599], ["N", 0.6667, 0.3333, 0.0599], ["N", 0.8333, 0.6667, 0.0599], ["N", 0.8333, 0.1667, 0.0599], ["Ga", 0.0, 0.5, 0.0962], ["Ga", 0.1667, 0.8333, 0.0962], ["Ga", 0.0, 0.0, 0.0962], ["Ga", 0.1667, 0.3333, 0.0962], ["Ga", 0.3333, 0.6667, 0.0962], ["Ga", 0.3333, 0.1667, 0.0962], ["Ga", 0.5, 0.5, 0.0962], ["Ga", 0.6667, 0.8333, 0.0962], ["Ga", 0.5, 0.0, 0.0962], ["Ga", 0.6667, 0.3333, 0.0962], ["Ga", 0.8333, 0.6667, 0.0962], ["Ga", 0.8333, 0.1667, 0.0962], ["N", 0.1667, 0.6667, 0.108], ["N", 0.3333, 1.0, 0.108], ["N", 0.1667, 0.1667, 0.108], ["N", 0.3333, 0.5, 0.108], ["N", 0.5, 0.8333, 0.108], ["N", 0.5, 0.3333, 0.108], ["N", 0.6667, 0.6667, 0.108], ["N", 0.8333, 1.0, 0.108], ["N", 0.6667, 0.1667, 0.108], ["N", 0.8333, 0.5, 0.108], ["N", 0.0, 0.8333, 0.108], ["N", 1.0, 0.3333, 0.108], ["Ga", 0.1667, 0.6667, 0.1443], ["Ga", 0.3333, 1.0, 0.1443], ["Ga", 0.1667, 0.1667, 0.1443], ["Ga", 0.3333, 0.5, 0.1443], ["Ga", 0.5, 0.8333, 0.1443], ["Ga", 0.5, 0.3333, 0.1443], ["Ga", 0.6667, 0.6667, 0.1443], ["Ga", 0.8333, 1.0, 0.1443], ["Ga", 0.6667, 0.1667, 0.1443], ["Ga", 0.8333, 0.5, 0.1443], ["Ga", 0.0, 0.8333, 0.1443], ["Ga", 1.0, 0.3333, 0.1443], ["N", 0.0, 0.5, 0.1561], ["N", 0.1667, 0.8333, 0.1561], ["N", 0.0, 0.0, 0.1561], ["N", 0.1667, 0.3333, 0.1561], ["N", 0.3333, 0.6667, 0.1561], ["N", 0.3333, 0.1667, 0.1561], ["N", 0.5, 0.5, 0.1561], ["N", 0.6667, 0.8333, 0.1561], ["N", 0.5, 0.0, 0.1561], ["N", 0.6667, 0.3333, 0.1561], ["N", 0.8333, 0.6667, 0.1561], ["N", 0.8333, 0.1667, 0.1561], ["Ga", 0.0, 0.5, 0.1924], ["Ga", 0.1667, 0.8333, 0.1924], ["Ga", 0.0, 0.0, 0.1924], ["Ga", 0.1667, 0.3333, 0.1924], ["Ga", 0.3333, 0.6667, 0.1924], ["Ga", 0.3333, 0.1667, 0.1924], ["Ga", 0.5, 0.5, 0.1924], ["Ga", 0.6667, 0.8333, 0.1924], ["Ga", 0.5, 0.0, 0.1924], ["Ga", 0.6667, 0.3333, 0.1924], ["Ga", 0.8333, 0.6667, 0.1924], ["Ga", 0.8333, 0.1667, 0.1924], ["N", 0.1667, 0.6667, 0.2042], ["N", 0.3333, 1.0, 0.2042], ["N", 0.1667, 0.1667, 0.2042], ["N", 0.3333, 0.5, 0.2042], ["N", 0.5, 0.8333, 0.2042], ["N", 0.5, 0.3333, 0.2042], ["N", 0.6667, 0.6667, 0.2042], ["N", 0.8333, 1.0, 0.2042], ["N", 0.6667, 0.1667, 0.2042], ["N", 0.8333, 0.5, 0.2042], ["N", 0.0, 0.8333, 0.2042], ["N", 1.0, 0.3333, 0.2042], ["H", 0.3333, 1.0, 0.2231], ["H", 0.1667, 0.1667, 0.2231], ["H", 0.3333, 0.5, 0.2231], ["H", 0.5, 0.8333, 0.2231], ["H", 0.6667, 0.6667, 0.2231], ["H", 0.6667, 0.1667, 0.2231], ["H", 0.8333, 0.5, 0.2231], ["H", 0.0, 0.8333, 0.2231], ["H", 1.0, 0.3333, 0.2231], ["O", 0.7837, 0.6061, 0.5555], ["Ba", 0.8965, 0.2033, 0.7596], ["O", 0.8903, 0.225, 0.5528], ["Ba", 0.5311, 0.185, 0.632], ["O", 0.5387, 0.625, 0.5964], ["Ba", 0.6971, 0.09, 0.582], ["O", 0.7554, 0.746, 0.7375], ["Ga", 0.6186, 0.6184, 0.7149], ["O", 0.4737, 0.3808, 0.9088], ["O", 0.9927, 0.8142, 0.9083], ["O", 0.0185, 0.6158, 0.623], ["O", 0.3307, 0.2001, 0.6099], ["Ba", 0.8256, 0.3982, 0.811], ["O", 0.2798, 0.9861, 0.6622], ["O", 0.4673, 0.9858, 0.5568], ["O", 0.0491, 0.3508, 0.7245], ["Ba", 0.9707, 0.335, 0.8891], ["Ba", 0.5412, 0.634, 0.6427], ["O", 0.3317, 0.4128, 0.8224], ["O", 0.7024, 0.0645, 0.7227], ["O", 0.3768, 0.2915, 0.6807], ["Ba", 0.937, 0.352, 0.6338], ["N", 0.1677, 0.001, 0.9766], ["O", 0.6179, 0.7395, 0.69], ["O", 0.3816, 0.236, 0.7694], ["Ba", 0.5455, 0.7992, 0.7548], ["O", 0.4777, 0.988, 0.966], ["O", 0.3268, 0.9226, 0.8138], ["Ba", 0.8683, 0.6257, 0.8706], ["O", 0.2032, 0.4523, 0.6429], ["O", 0.0285, 0.8249, 0.6985], ["N", 0.6886, 0.497, 0.7064], ["O", 0.1318, 0.7673, 0.5537], ["Ba", 0.1977, 0.0057, 0.7522], ["Ba", 0.1809, 0.203, 0.6435], ["Ba", 0.4145, 0.722, 0.5738], ["N", 0.1466, 0.3031, 0.9628], ["O", 0.1387, 0.5074, 0.921], ["Ba", 0.2544, 0.0051, 0.5754], ["O", 0.8137, 0.846, 0.6365], ["Ba", 0.5456, 0.286, 0.8759], ["Ba", 0.5439, 0.4062, 0.5835], ["O", 0.6531, 0.446, 0.8374], ["Ga", 0.4962, 0.9558, 0.8223], ["O", 0.1541, 0.0999, 0.8273], ["Ga", 0.4918, 0.8392, 0.9523], ["Ba", 0.7015, 0.14, 0.9376], ["O", 0.3952, 0.649, 0.7867], ["Ba", 0.8783, 0.9503, 0.7035], ["Ba", 0.8372, 0.0352, 0.8231], ["Ba", 0.8384, 0.2773, 0.6989], ["Ga", 0.7964, 0.0051, 0.6371], ["O", 0.6695, 0.8758, 0.9654], ["Ba", 0.1379, 0.7453, 0.9387], ["Ga", 0.1004, 0.4297, 0.9517], ["O", 0.6354, 0.4611, 0.6481], ["O", 0.6425, 0.2998, 0.964], ["Ba", 0.2804, 0.4077, 0.7687], ["O", 0.6095, 0.9612, 0.6316], ["O", 0.0388, 0.2431, 0.8534], ["O", 0.9834, 0.7855, 0.7723], ["O", 0.9219, 0.128, 0.612], ["Ba", 0.919, 0.6102, 0.7362], ["O", 0.7586, 0.3623, 0.8986], ["O", 0.7933, 0.3822, 0.7614], ["O", 0.8704, 0.0782, 0.9042], ["O", 0.7516, 0.86, 0.7871], ["O", 0.3492, 0.2384, 0.5526], ["Ba", 0.0602, 0.8404, 0.8175], ["O", 0.0156, 0.6067, 0.8364], ["Ba", 0.5694, 0.2693, 0.7398], ["Ga", 0.201, 0.849, 0.6914], ["O", 0.0434, 0.2834, 0.8003], ["Ba", 0.7305, 0.5109, 0.9379], ["Ba", 0.4176, 0.2198, 0.8138], ["O", 0.3357, 0.6764, 0.965], ["Ba", 0.9516, 0.537, 0.5772], ["N", 0.1801, 0.5008, 0.543], ["Ba", 0.0439, 0.0293, 0.877], ["Ba", 0.5411, 0.9306, 0.6865], ["Ba", 0.6544, 0.8864, 0.8825], ["Ba", 0.2594, 0.4868, 0.6982], ["O", 0.8461, 0.837, 0.8513], ["O", 0.3338, 0.0101, 0.7124], ["O", 0.0208, 0.0042, 0.556], ["Ba", 0.9195, 0.9339, 0.9428], ["O", 0.8797, 0.7126, 0.9659], ["Ga", 0.3762, 0.1251, 0.6853], ["N", 0.5072, 0.8488, 0.9183], ["Ga", 0.5838, 0.3942, 0.6798], ["Ga", 0.1503, 0.2685, 0.8262], ["Ba", 0.2561, 0.7124, 0.6399], ["Ba", 0.5917, 0.6378, 0.8194], ["Ba", 0.3972, 0.5562, 0.9261], ["O", 0.6527, 0.8439, 0.5548], ["O", 0.4508, 0.5576, 0.7317], ["Ba", 0.1043, 0.2392, 0.5753], ["O", 0.5058, 0.4898, 0.9634], ["N", 0.2474, 0.7131, 0.686], ["Ba", 0.8905, 0.6858, 0.6569], ["O", 0.5256, 0.8298, 0.8382], ["O", 0.646, 0.1259, 0.8183], ["O", 0.9829, 0.0251, 0.748], ["O", 0.9936, 0.4981, 0.9648], ["Ba", 0.252, 0.6176, 0.8248], ["Ga", 0.8674, 0.8552, 0.7636], ["Ba", 0.8078, 0.8106, 0.5844], ["O", 0.7284, 0.3172, 0.5996], ["O", 0.5727, 0.2106, 0.6806], ["O", 0.8604, 0.119, 0.6655], ["Ba", 0.3742, 0.2398, 0.948]]}, "definitions": "The barrier for holes is the channel's valence edge less the insulator's, and that for electrons is the insulator's conduction edge less the channel's. By our own rule, the glass's valence edge passes over one filled level for every 20 anions, which in oxides usually puts it 0.2 to 0.7 eV under the highest, and with nitrogen can put it further. Its conduction edge passes over up to as many empty levels that are spread over fewer than ten atoms.", "run_times": ["r²SCAN and HSE06 on the channel's crystal (4 atoms): 11 s on 16 vCPUs (Intel Xeon).", "melt, quench and vibrations of the glass with PET-MAD, 6 runs (94 atoms): 1,491 to 1,587 s each on 4 vCPUs (AMD EPYC).", "r²SCAN relaxation of the glass in the DFT code, 6 runs (94 atoms): 520 to 1,796 s each on 16 vCPUs (Intel Xeon).", "levels of the glass in the DFT code, once with HSE06 and twice with dielectric-dependent PBE0, 6 runs (94 atoms): 467 to 1,024 s each on 16 vCPUs (Intel Xeon).", "melt and quench of the insulator on the channel with PET-MAD, 10 runs (279 atoms): 1,091 to 1,569 s each on 16 vCPUs (AMD EPYC).", "r²SCAN relaxation of the stack in the DFT code, 10 runs (369 atoms): 704 to 2,047 s each on 16 vCPUs (AMD EPYC, Intel Xeon)."]}